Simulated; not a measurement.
{"formula": "TlHgScBr6", "space_group": "P312", "property": "electric field gradients and quadrupole couplings", "method": {"name": "r²SCAN+rVV10", "program": "dft", "known_error": "These runs use's own PAW data, which differ from the ground state's."}, "notes": ["The gradients are for atoms at rest. Vzz is the tensor's principal value of largest size. A coupling is the size of eQVzz/h, for the isotope's tabulated quadrupole moment Q (Stone, IAEA, INDC(NDS)-0833, 2021).", "Spin–orbit coupling is left out, which can move the gradients at and beside Tl and Hg. In our tests it moved some heavy elements' by next to nothing, and Bi's in Bi₂Se₃ by over half.", "We haven't compared a gradient at Tl and Hg with measurement, so the known error doesn't cover it.", "The remaining notes are on the crystal's structure and ground state.", "The gap of a halide in r²SCAN+rVV10 is typically 25 to 35% too narrow, by our tests."], "structure": {"cell": {"a": 7.092, "c": 6.895}, "sites": [["Tl", "1a", 0, 0, 0], ["Hg", "1d", "1/3", "2/3", 0.5], ["Sc", "1f", "2/3", "1/3", 0.5], ["Br", "6l", 0.3826, 0.0165, 0.2713]], "relaxed_in": "r²SCAN+rVV10", "starting_structure": "a calculated one from the Alexandria database"}, "values": {"sites": {"Tl": {"Vzz_1e21_V_per_m2": -1.3, "asymmetry": 0.0}, "Hg": {"Vzz_1e21_V_per_m2": 0.77, "asymmetry": 0.0, "Vzz_axis": "along c", "isotope": "201Hg", "quadrupole_coupling_size_MHz": 7.23, "highest_NQR_line_MHz": 3.61}, "Sc": {"Vzz_1e21_V_per_m2": -0.36, "asymmetry": 0.0, "isotope": "45Sc", "quadrupole_coupling_size_MHz": 1.93, "highest_NQR_line_MHz": 0.414}, "Br": {"Vzz_1e21_V_per_m2": -16.0, "asymmetry": 0.42, "isotope": "79Br", "quadrupole_coupling_size_MHz": 120, "highest_NQR_line_MHz": 61.6}}}, "ground_state": {"method": "r²SCAN+rVV10", "program": "dft", "energy_above_hull_meV_per_atom": 50, "magnetic_order": "none"}, "run_times": {"this_property": ["r²SCAN+rVV10 single point with electric field gradients (9 atoms, 150 k-points): 25 s on 4 vCPUs (Intel Xeon)."]}}